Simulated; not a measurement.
{"formula": "Ba2Au3Al4Ge", "space_group": "P-4m2", "property": "orbital make-up of the electronic states", "method": {"name": "r²SCAN, with Löwdin's projections of the states", "program": "our DFT code", "known_error": "In our tests on 61 crystals, our DFT code and VASP agreed within 0.05 eV on a centre and 1 point on a share nine times in ten, but another choice of orbitals often changes a share by 10 to 60% of itself, and typically moves a centre by 0.1 eV, or by 0.3 for an early metal's d and 0.7 for a metal's p."}, "notes": ["Our DFT code projects the states on free atoms' orbitals, made orthogonal by Löwdin's method, and our own script averages over energy, so counts and shares are approximate.", "A shell's centre is the mean energy of the middle 80% of its filled states, over all its element's atoms, and its marks are the means around their 10% and 90% points. Its count includes its share of the bonds, so a formally empty shell has one too.", "Energies are from the Fermi level, and states are counted down to −12 eV, or −17 for Ba 5p, Al 3p, Ge 4s and Ge 4p. A shell may have gaps between its marks, so its centre is a mean and needn't be a level. Weight in a distant band can pull a mark far out, and the centre too.", "Densities of states are of both spins, and are converged to about 5%, except beside narrow peaks and in dips. Those at the Fermi level are averaged over about 0.1 eV, so beside a steep edge they take in its tail.", "The rest of the states lies in shells that aren't named, such as most elements' outer s, or in no orbital, as between the atoms. Most metals' empty p shells aren't projected on, so their neighbours' counts and shares take in part of that weight.", "The empty d shell of Ba is projected on for the shares, and not for the counts.", "The d shell of Ba is wide enough to take in part of the neighbours' states, so its weight at the Fermi level can be too high.", "These states are calculated without spin–orbit coupling, which would split Au 5d and Ba 5p."], "structure": {"cell": {"a": 4.606, "c": 10.66}, "sites": [["Ba", "2g", 0, 0.5, 0.2469], ["Au", "1a", 0, 0, 0], ["Au", "2g", 0, 0.5, 0.6233], ["Al", "1c", 0.5, 0.5, 0.5], ["Al", "1d", 0, 0, 0.5], ["Al", "2g", 0, 0.5, 0.8717], ["Ge", "1b", 0.5, 0.5, 0]], "relaxed_in": "r²SCAN", "starting_structure": "a calculated one from the Alexandria database"}, "values": {"filled_shells": {"Ba 5p": {"electrons_per_atom": 5.9, "centre_eV": -13.33, "lower_mark_eV": -13.5, "upper_mark_eV": -12.0}, "Au 5d": {"electrons_per_atom": 9.6, "centre_eV": -5.16, "lower_mark_eV": -6.0, "upper_mark_eV": -4.1}, "Al 3p": {"electrons_per_atom": 2.4, "centre_eV": -2.95, "lower_mark_eV": -8.2, "upper_mark_eV": -0.3}, "Ge 4s": {"electrons_per_atom": 1.5, "centre_eV": -8.35, "lower_mark_eV": -10.1, "upper_mark_eV": -3.0}, "Ge 4p": {"electrons_per_atom": 3.1, "centre_eV": -3.11, "lower_mark_eV": -6.9, "upper_mark_eV": -0.8}}, "states_at_the_fermi_level_per_eV_per_atom": 0.52, "mean_states_per_eV_per_atom_in_ranges_from_the_fermi_level": {"−1.5 to 0 eV": 0.45, "−0.3 to 0 eV": 0.53, "0 to 0.3 eV": 0.48, "0 to 1.5 eV": 0.34}, "shares_at_the_fermi_level_percent": {"Al 3p": 42, "Ba 5d": 26, "Ge 4p": 8, "Au 5d": 5, "Ge 4s": 2, "the rest": 18}, "states_at_the_fermi_level_per_eV_per_atom_of_its_element": {"Ba 5d": 0.68, "Au 5d": 0.09, "Al 3p": 0.54, "Ge 4s": 0.083, "Ge 4p": 0.39}}, "ground_state": {"method": "r²SCAN", "program": "our DFT code", "energy_above_hull_meV_per_atom": 54, "magnetic_order": "none"}, "notes_on_the_results": {"notes": ["Within 1.5 eV of the Fermi level the density of states, per eV and atom and averaged over about 0.1 eV, is highest (0.57) at −0.45 eV. Within 1.5 eV of the Fermi level it is lowest (0.24) at +1.10 eV."]}, "run_times": {"this_property": ["Our DFT code, r²SCAN single point with density of states, 2 runs (10 atoms, 256 k-points, 1,372-point k-mesh for the density of states): 32 to 33 s each on 16 vCPUs (AMD EPYC).", "Of these, the runs added for the analysis of the shells (methods run: r²SCAN) used 8.5 vCPU-minutes.", "Of these, the runs added for the analysis of the Fermi level (methods run: r²SCAN) used 8.8 vCPU-minutes.", "A calculation may also rest on runs that weren't added for it."]}}